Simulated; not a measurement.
{"formula": "YTiF7", "space_group": "P2_1/c", "property": "band gap under pressure", "method": {"name": "r²SCAN, from cells of slightly less and more volume with the shape and atoms relaxed, at 0 K", "program": "dft", "known_error": "In our tests of r²SCAN on nine mostly stiff crystals without moments, the gap's dE/d ln V was on average 1.0 eV from the measured one and its dE/dP 7 meV per GPa, though a soft crystal's error per GPa can be many times that."}, "notes": ["The remaining notes are on the crystal's structure and ground state.", "The gap of a halide in r²SCAN is typically 25 to 35% too narrow, by our tests."], "values": {"gap_slope_with_pressure_meV_per_GPa": 47.7, "gap_slope_with_log_volume_eV": -2.64, "least_direct_gap_slope_with_log_volume_eV": -2.8, "hydrostatic_bulk_modulus_GPa": 55.4}, "structure": {"cell": {"a": 8.75, "b": 5.441, "c": 11.759, "beta": 117.89}, "sites": [["Y", "4e", 0.1874, 0.2405, 0.2648], ["Ti", "4e", 0.2744, 0.7436, 0.0437], ["F", "4e", 0.0335, 0.5961, 0.7282], ["F", "4e", 0.0346, 0.7386, 0.9486], ["F", "4e", 0.2576, 0.5466, 0.1696], ["F", "4e", 0.2702, 0.0179, 0.1374], ["F", "4e", 0.2807, 0.0441, 0.4568], ["F", "4e", 0.2902, 0.5553, 0.4218], ["F", "4e", 0.4847, 0.2291, 0.3622]], "relaxed_in": "r²SCAN", "starting_structure": "a guess, made by putting other elements into another crystal's structure, and relaxing or resizing it with learned potentials"}, "ground_state": {"method": "r²SCAN", "program": "dft", "energy_above_hull_meV_per_atom": 0, "band_gap_eV": 4.95, "magnetic_order": "none"}, "notes_on_the_results": {"notes": ["With 2% less and more volume (steps of 0.02 in ln V), and the shape and atoms relaxed, the pressure changes by +1.14 and −1.07 GPa, which is a bulk modulus of 55.4 GPa. Each 1% of volume changes a by 0.25%, b by 0.54% and c by 0.17%, and the angles too.", "The r²SCAN gap changes by +50 meV when squeezed and by −56 meV when stretched, so dE/d ln V is −2.64 eV and dE/dP is 47.7 meV per GPa.", "The least direct gap changes by +53 meV when squeezed and by −59 meV when stretched, so its dE/d ln V is −2.80 eV and its dE/dP is 50.5 meV per GPa."]}, "run_times": {"this_property": ["r²SCAN relaxation in a fixed cell, 7 runs (36 atoms, 96 k-points): from 24 s (1 step) to 56 s (5 steps) on 16 vCPUs (AMD EPYC), summing to 4.9 min.", "r²SCAN single point with band energies, 3 runs (36 atoms, 24 k-points): from 10 s to 15 s (both of those: bands at 36 k-points) on 16 vCPUs (AMD EPYC), summing to 38 s.", "Together these used 88 vCPU-minutes."]}}